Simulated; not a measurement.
{"formula": "GaTe", "space_group": "C2/m", "property": "the optical frequencies, with the atoms that move in each", "method": {"name": "lattice dynamics at Γ, starting from the crystal as relaxed in PBEsol", "program": "our DFT code", "run_in": "PBEsol", "as_run": ["Our DFT code calculated the vibrations at Γ by perturbation theory in PBEsol, for the relaxed crystal."], "in_general": "The harmonic frequencies at the zone centre of the primitive cell are calculated in the ground state's own method and magnetic order, for a metal or an insulator. They leave out the longitudinal shift, anharmonicity and the rest of the zone, so they can't show that a crystal is stable. Against 15 or more crystals' measurements, r²SCAN's and HSE06's highest frequency was typically 2 or 3% off, more if soft. Our DFT code gives the force constants, or VASP the forces on displaced atoms, from which our own scripts take them. The scripts impose the crystal's symmetry and the acoustic sum rule, and find the modes."}, "notes": ["Our DFT code calculated the vibrations at Γ by perturbation theory in PBEsol, for the relaxed crystal."], "values": {"lowest_optical_vibration_at_Γ_in_cm⁻¹": 38, "highest_vibration_at_Γ_without_the_longitudinal_shift_in_cm⁻¹": 278}, "structure": {"cell": {"a": 17.359, "b": 4.08, "c": 10.443, "beta": 104.29}, "sites": [["Ga", "4i", 0.0632, 0, 0.0831], ["Ga", "4i", 0.2589, 0, 0.6993], ["Ga", "4i", 0.3624, 0, 0.5806], ["Te", "4i", 0.04, 0, 0.3282], ["Te", "4i", 0.3421, 0, 0.3211], ["Te", "4i", 0.3433, 0, 0.949]], "relaxed_in": "PBEsol", "starting_structure": "a measured one from the Crystallography Open Database"}, "notes_on_the_results": {"notes": ["Optical vibrations at Γ in cm⁻¹, each with the element that has the largest share of its kinetic energy: 38 (65% Te), 40 (64% Te), 40 (62% Te), 49 (64% Te), 49 (71% Te), 53 (62% Te), 61 (65% Te), 63 (63% Te), 64 (62% Te), 70 (64% Te), 86 (70% Te), 87 (66% Te), 105 (93% Te), 110 (92% Te), 110 (96% Te), 138 (53% Te), 149 (57% Te), 157 (57% Ga), 163 (65% Ga), 165 (63% Ga), 167 (63% Ga), 169 (64% Ga), 173 (64% Ga), 174 (64% Ga), 177 (71% Ga), 193 (71% Ga), 202 (70% Ga), 205 (76% Ga), 207 (73% Ga), 210 (79% Ga), 259 (96% Ga), 270 (95% Ga), 278 (93% Ga). In a polar crystal these are the transverse frequencies.", "Each element's frequency in cm⁻¹, if one of its atoms moved in every primitive cell, all in step, with the other atoms held, as a root mean square over sites and directions: Ga 173 and Te 113. The root mean square of all the frequencies at Γ, with the three acoustic ones as zero, is 146 cm⁻¹."]}, "run_times": {"this_calculation": ["Our DFT code, PBEsol DFPT Γ-point phonons with their ground state, 2 runs (12 atoms): 4.2 min (60 k-points) and 29 min (288 k-points) on 16 vCPUs (Intel Xeon)."]}}